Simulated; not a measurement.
{"material": "amorphous Sc₀.₇Zn₀.₃O₁.₃₅ on monolayer WS₂", "family": "amorphous insulators on monolayer channels", "design": {"channel": "WS2", "host": "Sc", "guest": "Zn", "share": 0.3, "nitrogen": 0}, "what": "one periodic stack of amorphous Sc₀.₇Zn₀.₃O₁.₃₅ and monolayer WS₂, with two interfaces", "formula": "Sc38W12Zn16H8O77S24", "method": "A stack is periodic, with one perfect trigonal prismatic sheet of 12 formula units between the two faces of a film of the insulator. The film was melted and quenched alone by the learned potential PET-MAD, with every mass set to 25 u, and four hydrogens on each face, which extra anions balance (two H₂O in an oxide). Restraints kept it within 21 Å, the anions apart, and each hydrogen on an anion near its face. That potential, with D3's dispersion, laid the sheet on the film and set the stack's height. Then r²SCAN+rVV10 relaxed its atoms for up to about eight steps at Γ, and r²SCAN at one other k-point lined up the sheet and the film's middle by the potentials at their atoms. The insulator's edges are medians over 6 cells of the glass alone, which PET-MAD quenched and r²SCAN relaxed. They are from PBE0 with 1/ε∞ of exact exchange, in one snapshot of PET-MAD's zero-point and 300 K vibrations. The sheet is cut from the 2H crystal, as r²SCAN+rVV10 relaxes that. Its edges are the free sheet's in HSE06, each moved as spin–orbit coupling moves r²SCAN's. The code is our DFT code, but for the crystal, the spin–orbit shifts and the glass's ε∞, which are VASP's.", "check_against_measurements": {"summary": "This method failed its check, against 20 barriers for holes by photoemission on MoS₂ and WS₂ of one or more layers. A change of insulator was 1.31 eV off (root mean square), where 0.5 was allowed and predicting no change gives 1.28. The values were 1.0 eV off, and the worst, one each of TiO₂ and ZnO, 2.5 eV. Three changes of channel on silica were 0.95 eV off, against 0.57. Six conduction edges by internal photoemission were from 0.4 eV too low to 1.4 eV too high. These figures are from before hydrogen was tethered to the anions in the melt. The channel's gap, which the barrier for electrons subtracts, is unchecked, as are the density, the permittivity and the bonds.", "properties": {}}, "caveats": ["The barriers rest on the dipoles of the film's faces, which the potential and the assumed amount of hydrogen set, and the standard errors leave that out. The potential feels no long-range field, and nothing keeps a film unpolarised. So a stack's barriers are for the film's middle, between faces whose own can differ by 2 eV. An insulator that is grown on a sheet may meet it quite differently, and its screening of the sheet's gap isn't included.", "A stack has a gap if r²SCAN gives it over 0.3 eV at its one k-point. The others are averaged in, and the mean is unsound if they are the majority.", "By our own rule, a cell is partly crystallised if its cations' strongest Bragg peak is over half a perfect crystal's. Glassy ones have 0.15 to 0.4 of it, and some lie between.", "The hybrid's gaps of these glasses can miss those of real films by about 2 eV either way. Silica's is 9.9 eV against a measured 8.9 (Afanas'ev and Stesmans, 2000).", "The quick quench leaves defects in some films, such as molecules of water, or silicon with under four anions."], "this_stack": {"electron_barrier_ev": 1.952, "hole_barrier_ev": 1.181, "r2scan_gap_at_one_k_point_ev": 1.907}, "mean_of_all_stacks": {"electron_barrier_ev": 2.009, "hole_barrier_ev": 1.124, "percent_with_a_gap": 100.0}, "partly_crystallised": false, "strongest_bragg_peak_of_the_cations": 0.402, "closest_pair_across_without_hydrogen": {"atoms": "S–Zn", "angstrom": 2.61}, "hydrogens_on_no_anion": 0, "quench_ps": 14.7, "structure_from_learned_potential": {"lattice_angstrom": [[10.97, 0.0, 0.0], [-5.485, 9.5, 0.0], [0.0, 0.0, 23.784]], "sites_fractional": [["W", 0.1293, 0.6031, 0.064], ["S", 0.7954, 0.2679, 0.9964], ["S", 0.7948, 0.2679, 0.1283], ["W", 0.2959, 0.9347, 0.0637], ["S", 0.9625, 0.6024, 0.9981], ["S", 0.9601, 0.5998, 0.1291], ["W", 0.1292, 0.1021, 0.0637], ["S", 0.7951, 0.7674, 0.9977], ["S", 0.7952, 0.7701, 0.128], ["W", 0.2969, 0.4354, 0.0638], ["S", 0.9614, 0.0988, 0.9985], ["S", 0.9614, 0.1019, 0.1291], ["W", 0.4625, 0.7679, 0.0641], ["S", 0.1301, 0.4372, 0.9987], ["S", 0.1273, 0.4338, 0.128], ["W", 0.4611, 0.2678, 0.0625], ["S", 0.1283, 0.9338, 0.9989], ["S", 0.1289, 0.9356, 0.1292], ["W", 0.6282, 0.6011, 0.0631], ["S", 0.2941, 0.2687, 0.9978], ["S", 0.2959, 0.2684, 0.1294], ["W", 0.7935, 0.9343, 0.0633], ["S", 0.4622, 0.6019, 0.9976], ["S", 0.4633, 0.6017, 0.1298], ["W", 0.6283, 0.1009, 0.0625], ["S", 0.2967, 0.7684, 0.9987], ["S", 0.2953, 0.7686, 0.13], ["W", 0.7946, 0.4337, 0.0627], ["S", 0.4601, 0.1002, 0.9969], ["S", 0.4628, 0.1026, 0.1287], ["W", 0.9614, 0.7679, 0.0637], ["S", 0.6288, 0.4355, 0.9969], ["S", 0.6277, 0.4328, 0.1278], ["W", 0.9606, 0.2671, 0.0629], ["S", 0.6272, 0.9329, 0.9972], ["S", 0.629, 0.9363, 0.1293], ["O", 0.2666, 0.5468, 0.4237], ["O", 0.5071, 0.9232, 0.587], ["Sc", 0.3023, 0.2264, 0.4129], ["Sc", 0.0918, 0.3865, 0.8134], ["O", 0.7701, 0.0352, 0.8672], ["Sc", 0.1645, 0.926, 0.3287], ["Sc", 0.2486, 0.9581, 0.4761], ["O", 0.181, 0.2909, 0.4514], ["O", 0.7445, 0.3293, 0.7615], ["Sc", 0.8242, 0.3504, 0.3624], ["Zn", 0.2914, 0.2463, 0.8709], ["O", 0.2626, 0.5656, 0.8614], ["O", 0.802, 0.8752, 0.2641], ["O", 0.3606, 0.0957, 0.3285], ["O", 0.7453, 0.6017, 0.2285], ["Sc", 0.8971, 0.5806, 0.5009], ["O", 0.2664, 0.3247, 0.3463], ["Sc", 0.104, 0.9117, 0.8472], ["O", 0.7548, 0.6678, 0.4723], ["O", 0.869, 0.6742, 0.5743], ["Zn", 0.0506, 0.3966, 0.595], ["Sc", 0.4306, 0.5267, 0.8305], ["O", 0.0425, 0.7371, 0.7872], ["Sc", 0.2419, 0.1762, 0.6087], ["Zn", 0.8884, 0.7565, 0.2705], ["Zn", 0.3605, 0.498, 0.2965], ["O", 0.749, 0.8726, 0.3886], ["O", 0.9618, 0.1737, 0.3461], ["Sc", 0.8818, 0.5316, 0.6313], ["O", 0.0456, 0.7729, 0.4655], ["O", 0.9147, 0.8575, 0.8765], ["Sc", 0.6549, 0.7652, 0.3237], ["Sc", 0.685, 0.6617, 0.5528], ["O", 0.1561, 0.0091, 0.4081], ["O", 0.0179, 0.5398, 0.5533], ["O", 0.3281, 0.8654, 0.6979], ["O", 0.7159, 0.8483, 0.5708], ["O", 0.9074, 0.2862, 0.4328], ["Sc", 0.7699, 0.2074, 0.703], ["O", 0.9548, 0.7934, 0.3498], ["Sc", 0.401, 0.9997, 0.6265], ["O", 0.0481, 0.2649, 0.8865], ["O", 0.4465, 0.1986, 0.5966], ["O", 0.6178, 0.3297, 0.3622], ["O", 0.6679, 0.0529, 0.7675], ["O", 0.0348, 0.7129, 0.666], ["O", 0.4412, 0.8245, 0.7995], ["O", 0.2345, 0.5732, 0.6301], ["O", 0.8455, 0.4568, 0.2859], ["Sc", 0.0639, 0.8518, 0.5977], ["O", 0.4486, 0.6942, 0.3249], ["Zn", 0.7919, 0.2571, 0.5007], ["O", 0.1237, 0.0596, 0.2679], ["O", 0.7522, 0.563, 0.7933], ["Sc", 0.6554, 0.4995, 0.4137], ["Sc", 0.105, 0.3538, 0.3869], ["Zn", 0.3154, 0.226, 0.2867], ["Sc", 0.0581, 0.5735, 0.2808], ["O", 0.0934, 0.0201, 0.7648], ["O", 0.9299, 0.4154, 0.8449], ["O", 0.5737, 0.1804, 0.8431], ["O", 0.5925, 0.7001, 0.8563], ["O", 0.453, 0.4006, 0.2577], ["Zn", 0.486, 0.8782, 0.5049], ["O", 0.0443, 0.4824, 0.3519], ["Sc", 0.7791, 0.2038, 0.8287], ["O", 0.1532, 0.0799, 0.8927], ["O", 0.4384, 0.1537, 0.4523], ["O", 0.2099, 0.002, 0.6518], ["O", 0.7594, 0.8346, 0.7547], ["O", 0.7018, 0.4917, 0.669], ["O", 0.0881, 0.1697, 0.6792], ["O", 0.1995, 0.5092, 0.2556], ["Sc", 0.9148, 0.8535, 0.4271], ["Zn", 0.9461, 0.1126, 0.6206], ["Sc", 0.6175, 0.8703, 0.6364], ["O", 0.2074, 0.3523, 0.5652], ["Zn", 0.7684, 0.7079, 0.8413], ["Zn", 0.2281, 0.6782, 0.5599], ["O", 0.5016, 0.496, 0.7586], ["O", 0.3792, 0.8886, 0.4345], ["Sc", 0.5794, 0.3574, 0.7978], ["Sc", 0.4939, 0.2936, 0.5205], ["O", 0.791, 0.0361, 0.6704], ["Sc", 0.6681, 0.6289, 0.7194], ["O", 0.6537, 0.5871, 0.3414], ["O", 0.7102, 0.3779, 0.5163], ["O", 0.1318, 0.5603, 0.7628], ["O", 0.4634, 0.4094, 0.4503], ["Sc", 0.2568, 0.2318, 0.7349], ["O", 0.6645, 0.0462, 0.4773], ["Zn", 0.0218, 0.668, 0.3913], ["Sc", 0.6405, 0.879, 0.8148], ["O", 0.4761, 0.3872, 0.8648], ["Sc", 0.4695, 0.0193, 0.76], ["O", 0.241, 0.333, 0.8009], ["Sc", 0.0765, 0.1652, 0.5136], ["O", 0.8508, 0.5114, 0.4178], ["Sc", 0.3784, 0.5061, 0.6198], ["Sc", 0.1518, 0.884, 0.7274], ["O", 0.1669, 0.7816, 0.8912], ["Sc", 0.916, 0.5247, 0.7824], ["O", 0.0319, 0.0166, 0.5795], ["O", 0.9063, 0.3695, 0.6526], ["Sc", 0.3301, 0.7186, 0.3833], ["Sc", 0.6434, 0.4433, 0.2859], ["O", 0.2353, 0.8673, 0.5572], ["O", 0.9158, 0.2004, 0.5527], ["O", 0.9362, 0.2195, 0.7685], ["Sc", 0.5076, 0.1078, 0.3829], ["O", 0.2567, 0.1431, 0.5179], ["O", 0.5616, 0.6693, 0.6536], ["O", 0.3591, 0.3416, 0.6622], ["Zn", 0.9362, 0.0481, 0.292], ["O", 0.3861, 0.6707, 0.5245], ["O", 0.2829, 0.944, 0.7996], ["O", 0.6858, 0.1284, 0.3577], ["Zn", 0.2009, 0.6574, 0.6924], ["Zn", 0.5353, 0.3001, 0.6699], ["O", 0.9211, 0.0177, 0.4668], ["O", 0.0753, 0.7759, 0.2504], ["Zn", 0.7803, 0.0006, 0.523], ["Zn", 0.9498, 0.0498, 0.8907], ["Sc", 0.3367, 0.4811, 0.4904], ["O", 0.1872, 0.7528, 0.3421], ["Sc", 0.2404, 0.7362, 0.8188], ["Sc", 0.9266, 0.0422, 0.7377], ["O", 0.4315, 0.2098, 0.7458], ["O", 0.4951, 0.4847, 0.5543], ["O", 0.5663, 0.1222, 0.6785], ["Sc", 0.8028, 0.0762, 0.4061], ["H", 0.6923, 0.6347, 0.2074], ["H", 0.2029, 0.4873, 0.2165], ["H", 0.0959, 0.8029, 0.2114], ["H", 0.1175, 0.0324, 0.2288], ["H", 0.251, 0.5602, 0.9017], ["H", 0.0947, 0.7061, 0.9131], ["H", 0.0104, 0.3005, 0.9143], ["H", 0.5191, 0.1446, 0.877]]}, "structure_after_r2scan": {"lattice_angstrom": [[10.97, 0.0, 0.0], [-5.485, 9.5, 0.0], [0.0, 0.0, 23.784]], "sites_fractional": [["W", 0.1214, 0.5936, 0.0633], ["S", 0.7869, 0.258, 0.9954], ["S", 0.7869, 0.2578, 0.128], ["W", 0.2877, 0.9249, 0.0627], ["S", 0.9543, 0.5924, 0.9967], ["S", 0.9524, 0.5906, 0.1286], ["W", 0.1211, 0.0922, 0.0625], ["S", 0.7864, 0.7571, 0.996], ["S", 0.7875, 0.7611, 0.1274], ["W", 0.2886, 0.4258, 0.0634], ["S", 0.9537, 0.0901, 0.997], ["S", 0.953, 0.0917, 0.1282], ["W", 0.4547, 0.7584, 0.0636], ["S", 0.1231, 0.4288, 0.9976], ["S", 0.1191, 0.424, 0.1279], ["W", 0.4537, 0.2583, 0.0619], ["S", 0.1206, 0.9249, 0.9972], ["S", 0.1209, 0.9259, 0.1284], ["W", 0.6208, 0.5912, 0.0626], ["S", 0.287, 0.2599, 0.9969], ["S", 0.2879, 0.258, 0.1289], ["W", 0.786, 0.9246, 0.0619], ["S", 0.4541, 0.592, 0.9969], ["S", 0.4554, 0.5919, 0.1296], ["W", 0.6206, 0.0914, 0.0619], ["S", 0.2897, 0.7588, 0.9975], ["S", 0.2879, 0.7592, 0.1296], ["W", 0.7868, 0.4242, 0.062], ["S", 0.4528, 0.0908, 0.9958], ["S", 0.4549, 0.0925, 0.1282], ["W", 0.9534, 0.7585, 0.0626], ["S", 0.6207, 0.4252, 0.9958], ["S", 0.6197, 0.4225, 0.1277], ["W", 0.9532, 0.2583, 0.0619], ["S", 0.6187, 0.9233, 0.996], ["S", 0.6218, 0.9266, 0.1287], ["O", 0.269, 0.549, 0.4237], ["O", 0.508, 0.9235, 0.5873], ["Sc", 0.306, 0.2297, 0.412], ["Sc", 0.0937, 0.3882, 0.8124], ["O", 0.7742, 0.0406, 0.8678], ["Sc", 0.1658, 0.9296, 0.3302], ["Sc", 0.2516, 0.9628, 0.4768], ["O", 0.1841, 0.2936, 0.4511], ["O", 0.7477, 0.3317, 0.7615], ["Sc", 0.8258, 0.3537, 0.3637], ["Zn", 0.2896, 0.2511, 0.8702], ["O", 0.2647, 0.5678, 0.8603], ["O", 0.804, 0.8749, 0.2639], ["O", 0.3601, 0.1046, 0.332], ["O", 0.7474, 0.5995, 0.228], ["Sc", 0.8999, 0.584, 0.5014], ["O", 0.2686, 0.3304, 0.3461], ["Sc", 0.1076, 0.9139, 0.8471], ["O", 0.7577, 0.6717, 0.4731], ["O", 0.872, 0.6773, 0.5748], ["Zn", 0.0564, 0.4007, 0.5955], ["Sc", 0.4336, 0.5311, 0.8298], ["O", 0.0439, 0.7395, 0.7873], ["Sc", 0.2443, 0.179, 0.6085], ["Zn", 0.8874, 0.7538, 0.2717], ["Zn", 0.3627, 0.5012, 0.2961], ["O", 0.7535, 0.8765, 0.388], ["O", 0.9633, 0.1775, 0.3462], ["Sc", 0.8846, 0.5337, 0.6306], ["O", 0.0489, 0.7755, 0.4658], ["O", 0.9174, 0.8607, 0.8766], ["Sc", 0.6555, 0.7685, 0.3235], ["Sc", 0.6875, 0.6647, 0.5541], ["O", 0.1554, 0.0116, 0.4092], ["O", 0.022, 0.5442, 0.5539], ["O", 0.3302, 0.868, 0.6981], ["O", 0.7194, 0.8522, 0.5709], ["O", 0.9103, 0.29, 0.4335], ["Sc", 0.773, 0.2097, 0.7029], ["O", 0.9563, 0.7946, 0.3504], ["Sc", 0.4025, 0.0022, 0.6268], ["O", 0.056, 0.2681, 0.8871], ["O", 0.4487, 0.2015, 0.5968], ["O", 0.6198, 0.3334, 0.3633], ["O", 0.6702, 0.0549, 0.7677], ["O", 0.0372, 0.7148, 0.6664], ["O", 0.4436, 0.8252, 0.7989], ["O", 0.2401, 0.5787, 0.6299], ["O", 0.8477, 0.4596, 0.2871], ["Sc", 0.0659, 0.8546, 0.5983], ["O", 0.4487, 0.696, 0.3251], ["Zn", 0.7962, 0.2608, 0.5022], ["O", 0.1246, 0.0616, 0.2689], ["O", 0.7547, 0.565, 0.7934], ["Sc", 0.6583, 0.5059, 0.4139], ["Sc", 0.1077, 0.3581, 0.3876], ["Zn", 0.314, 0.2297, 0.2866], ["Sc", 0.0597, 0.5771, 0.2825], ["O", 0.0966, 0.0226, 0.7655], ["O", 0.933, 0.4164, 0.8456], ["O", 0.5753, 0.1837, 0.8428], ["O", 0.5961, 0.7034, 0.8563], ["O", 0.4547, 0.4028, 0.2571], ["Zn", 0.4897, 0.8816, 0.5051], ["O", 0.0468, 0.4903, 0.3544], ["Sc", 0.7787, 0.2069, 0.8284], ["O", 0.1578, 0.082, 0.8938], ["O", 0.4401, 0.1577, 0.4532], ["O", 0.2124, 0.0053, 0.6523], ["O", 0.763, 0.837, 0.7552], ["O", 0.7053, 0.4939, 0.6694], ["O", 0.0897, 0.1701, 0.6791], ["O", 0.1991, 0.5111, 0.2562], ["Sc", 0.9182, 0.8574, 0.4278], ["Zn", 0.9489, 0.1154, 0.6205], ["Sc", 0.6208, 0.8733, 0.6366], ["O", 0.21, 0.3565, 0.5652], ["Zn", 0.7722, 0.7128, 0.8397], ["Zn", 0.2331, 0.6831, 0.5599], ["O", 0.5048, 0.4976, 0.7583], ["O", 0.3825, 0.8938, 0.4348], ["Sc", 0.5809, 0.3605, 0.7978], ["Sc", 0.4976, 0.2982, 0.5212], ["O", 0.7942, 0.0379, 0.6708], ["Sc", 0.6716, 0.631, 0.7193], ["O", 0.6573, 0.5916, 0.3406], ["O", 0.7146, 0.3815, 0.5175], ["O", 0.1328, 0.5622, 0.7626], ["O", 0.4657, 0.4122, 0.4501], ["Sc", 0.2591, 0.2322, 0.7345], ["O", 0.6673, 0.0494, 0.4777], ["Zn", 0.0245, 0.6705, 0.3918], ["Sc", 0.6432, 0.8826, 0.8152], ["O", 0.4766, 0.3904, 0.8649], ["Sc", 0.4718, 0.0207, 0.7596], ["O", 0.2436, 0.3356, 0.8001], ["Sc", 0.0797, 0.17, 0.5138], ["O", 0.8513, 0.5149, 0.4185], ["Sc", 0.3831, 0.5099, 0.6201], ["Sc", 0.1547, 0.8866, 0.7275], ["O", 0.1635, 0.7778, 0.8914], ["Sc", 0.918, 0.5267, 0.7825], ["O", 0.0345, 0.0191, 0.5791], ["O", 0.9115, 0.3732, 0.6528], ["Sc", 0.3319, 0.7221, 0.3843], ["Sc", 0.6444, 0.4431, 0.287], ["O", 0.2378, 0.8715, 0.5579], ["O", 0.918, 0.2035, 0.5529], ["O", 0.9376, 0.2219, 0.7684], ["Sc", 0.5097, 0.1117, 0.3843], ["O", 0.2596, 0.1479, 0.5185], ["O", 0.568, 0.6721, 0.6527], ["O", 0.3613, 0.3443, 0.662], ["Zn", 0.9355, 0.0464, 0.2941], ["O", 0.3899, 0.6746, 0.5239], ["O", 0.2855, 0.9454, 0.8002], ["O", 0.6882, 0.1321, 0.3587], ["Zn", 0.2006, 0.6594, 0.6917], ["Zn", 0.5383, 0.3027, 0.6702], ["O", 0.9242, 0.0227, 0.4667], ["O", 0.075, 0.7764, 0.251], ["Zn", 0.7839, 0.0043, 0.5232], ["Zn", 0.9545, 0.0536, 0.8886], ["Sc", 0.3394, 0.4833, 0.4901], ["O", 0.1921, 0.7591, 0.3423], ["Sc", 0.243, 0.7375, 0.8183], ["Sc", 0.9294, 0.0452, 0.738], ["O", 0.4341, 0.2116, 0.7457], ["O", 0.4975, 0.4868, 0.5542], ["O", 0.5695, 0.1235, 0.6786], ["Sc", 0.8055, 0.0796, 0.4069], ["H", 0.6883, 0.6313, 0.2112], ["H", 0.1879, 0.4714, 0.2191], ["H", 0.097, 0.8031, 0.212], ["H", 0.1141, 0.0305, 0.2302], ["H", 0.245, 0.5546, 0.9001], ["H", 0.0841, 0.6974, 0.9085], ["H", 0.0063, 0.2995, 0.9113], ["H", 0.5166, 0.1468, 0.8757]]}, "definitions": "The barrier for holes is the channel's valence edge less the insulator's, and that for electrons is the insulator's conduction edge less the channel's. By our own rule, the glass's valence edge passes over one filled level for every 20 anions, which in oxides usually puts it 0.2 to 0.7 eV under the highest, and with nitrogen can put it further. Its conduction edge passes over up to as many empty levels that are spread over fewer than ten atoms.", "run_times": ["r²SCAN and HSE06 on the channel in our DFT code, 2 runs (3 to 12 atoms): 22 to 28 s each on 16 vCPUs (AMD EPYC, Intel Xeon).", "melt, quench and vibrations of the glass with PET-MAD, 6 runs (115 atoms): 2,001 to 2,467 s each on 4 vCPUs (AMD EPYC).", "r²SCAN relaxation of the glass in our DFT code, 6 runs (115 atoms): 135 to 514 s each on 16 vCPUs (AMD EPYC, Intel Xeon).", "levels of the glass in our DFT code, once with HSE06 and twice with dielectric-dependent PBE0, 6 runs (115 atoms): 299 to 653 s each on 16 vCPUs (AMD EPYC, Intel Xeon).", "melt and quench of the film with PET-MAD, 16 runs (139 atoms): 829 to 2,137 s each on 4 vCPUs (AMD EPYC, Intel Xeon).", "relaxation of the sheet on the film with PET-MAD and D3, 16 runs (175 atoms): 298 to 746 s each on 4 vCPUs (AMD EPYC, Intel Xeon).", "r²SCAN+rVV10 relaxation of the stack in our DFT code, 16 runs (175 atoms): 51 to 235 s each on 16 vCPUs (AMD EPYC, Intel Xeon)."]}